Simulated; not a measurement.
{"formula": "ScMgRuCu", "space_group": "F-43m", "property": "orbital make-up of the electronic states", "method": {"name": "r²SCAN, with Löwdin's projections of the states", "program": "our DFT code", "known_error": "In our tests on 61 crystals, our DFT code and VASP agreed within 0.05 eV on a centre and 1 point on a share nine times in ten, but another choice of orbitals often changes a share by 10 to 60% of itself, and typically moves a centre by 0.1 eV, or by 0.3 for an early metal's d and 0.7 for a metal's p."}, "notes": ["Our DFT code projects the states on free atoms' orbitals, made orthogonal by Löwdin's method, and our own script averages over energy, so counts and shares are approximate.", "A shell's centre is the mean energy of the middle 80% of its filled states, over all its element's atoms, and its marks are the means around their 10% and 90% points. Its count includes its share of the bonds, so a formally empty shell has one too.", "Energies are from the Fermi level, and states are counted down to −12 eV, or −17 for Sc 3d. A shell may have gaps between its marks, so its centre is a mean and needn't be a level. Weight in a distant band can pull a mark far out, and the centre too.", "Densities of states are of both spins, and are converged to about 5%, except beside narrow peaks and in dips. Those at the Fermi level are averaged over about 0.1 eV, so beside a steep edge they take in its tail.", "The d shell of Sc is wide enough to take in part of the neighbours' states, so its weight in the filled states and at the Fermi level can be too high."], "caution": "Some of these results are doubtful; see the notes after them.", "structure": {"cell": {"a": 6.31}, "sites": [["Sc", "4a", 0, 0, 0], ["Mg", "4b", 0.5, 0.5, 0.5], ["Ru", "4c", 0.25, 0.25, 0.25], ["Cu", "4d", 0.75, 0.75, 0.75]], "relaxed_in": "r²SCAN", "starting_structure": "a calculated one from the Alexandria database"}, "values": {"filled_shells": {"Sc 3d": {"electrons_per_atom": 1.9, "centre_eV": -2.11, "lower_mark_eV": -4.1, "upper_mark_eV": -0.4}, "Ru 4d": {"electrons_per_atom": 7.9, "centre_eV": -1.7, "lower_mark_eV": -3.4, "upper_mark_eV": -0.9}, "Cu 3d": {"electrons_per_atom": 9.7, "centre_eV": -3.37, "lower_mark_eV": -3.8, "upper_mark_eV": -2.5}}, "states_at_the_fermi_level_per_eV_per_atom": 0.25, "mean_states_per_eV_per_atom_in_ranges_from_the_fermi_level": {"−1.5 to 0 eV": 1.02, "−0.3 to 0 eV": 0.27, "0 to 0.3 eV": 0.4, "0 to 1.5 eV": 0.55}, "shares_at_the_fermi_level_percent": {"Sc 3d": 34, "Ru 4d": 20, "Cu 3d": 6, "the rest": 41}, "states_at_the_fermi_level_per_eV_per_atom_of_its_element": {"Sc 3d": 0.33, "Ru 4d": 0.2, "Cu 3d": 0.055}}, "ground_state": {"method": "r²SCAN", "program": "our DFT code", "energy_above_hull_meV_per_atom": 110, "magnetic_order": "none"}, "notes_on_the_results": {"notes": ["Within 1.5 eV of the Fermi level the density of states, per eV and atom and averaged over about 0.1 eV, is highest (3.20) at −1.35 eV. It stays above half of that from −1.48 to −1.18 eV. Within 1.5 eV of the Fermi level it is lowest (0.22) at −0.05 eV.", "The rest of the states lies in shells that aren't named, such as most elements' outer s, or in no orbital, as between the atoms. At the Fermi level it is so large that the named shells are a poor description. Most metals' empty p shells aren't projected on, so their neighbours' counts and shares take in part of that weight."]}, "run_times": {"this_property": ["Our DFT code, r²SCAN single point with density of states (4 atoms, 10×10×10 k-mesh, 18×18×18 k-mesh for the density of states): 28 s on 4 vCPUs (Intel Xeon)."]}}